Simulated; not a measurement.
{"formula": "ZrPtSn", "space_group": "P6_3mc", "property": "optical response and colour of a metal", "method": {"name": "r²SCAN", "program": "dft", "known_error": "In our tests on 21 metals, its reflectance near 633 nm missed the measured one by 4 percentage points in the median, but by 19 to 28 in copper, TiN and AuAl₂, and in an earlier test by 38 in VN."}, "notes": ["The spectrum is that of independent particles, without local fields or spin–orbit coupling. The free electrons' damping isn't calculated, but taken as 0.1 eV. The transitions between bands are smeared by 0.1 eV, and their lifetimes, which would smooth peaks and dips, are left out.", "A reflectance is a flat surface's at normal incidence, and the colour is that of its mirror reflection in daylight. They and ε are means over polarisations. The film is free-standing and has that mean ε, and the sunlight is AM1.5G. The sphere is far smaller than the wavelength, and a value for a range is a mean over photon energy. The dip is the lowest clear local minimum from 390 to 750 nm, and its place is only rough."], "caution": "Some of these results are doubtful; see the notes after them.", "structure": {"cell": {"a": 4.492, "c": 7.064}, "sites": [["Zr", "2a", 0, 0, 0], ["Pt", "2b", "1/3", "2/3", 0.1416], ["Sn", "2b", "1/3", "2/3", 0.756]], "relaxed_in": "r²SCAN", "starting_structure": "a calculated one from the Open Quantum Materials Database"}, "values": {"unscreened_plasma_energy_of_free_electrons_eV": null, "polarisation_of_plasmon_and_onset": "none, as they are those of the mean ε", "lowest_plasmon_eV": null, "interband_onset_eV": 0.61, "reflectance_percent": {"450 nm": 47, "550 nm": 53, "633 nm": 51, "650 nm": 50}, "permittivity_at_633_nm": {"ε1": 24, "ε2": 21}, "dip_in_reflectance": {"wavelength_nm": 430, "reflectance_percent": 45}, "interband_ε2": {"0.5 eV": 0.22, "0.75 eV": 3.6, "1 eV": 22, "1.25 eV": 23, "1.5 eV": 17, "2 eV": 23, "3 eV": 19, "5 eV": 14}, "colour_CIELAB": {"L*": 77, "a*": -2, "b*": 5, "C*": 5}, "sunlight_absorbed_by_an_opaque_piece_percent": 50, "daylight_through_a_10_nm_film_percent": 17, "width_of_hyperbolic_range_eV": 0.0, "absorption_of_a_small_sphere_in_water_um2_per_um3": {"400 to 700 nm": 9.2, "700 to 1350 nm": 2.9}, "mean_interband_ε2_from_800_to_2500_nm": 14}, "ground_state": {"method": "r²SCAN", "program": "dft", "energy_above_hull_meV_per_atom": 186, "magnetic_order": "none"}, "notes_on_the_results": {"notes": ["In this method it is a semimetal, whose few free carriers depend on how the Fermi level is smeared. Their plasma energy comes out about 1.4 eV (1.6 across c and 1.0 along c), which is too rough to count as a value, and the plasmon gets none either.", "Up to 8 eV, the mean ε₂ of the transitions between bands has local peaks of 25 at 1.2 eV, 27 at 2.2 eV and 21 at 3.1 eV. It first reaches 1 at 0.61 eV.", "At 633 nm, depending on the polarisation, it reflects 49% across c and 56% along c, a contrast of 7 points.", "Between 0.5 and 5 eV, a small sphere of it in water absorbs with its most prominent peak at 2.80 eV, where its cross-section for each volume is 14 μm² per μm³ and ε is 4.0 + 14i for the polarisation that absorbs most. By 5 eV that cross-section has risen further, to 37. The sphere's plasmon needs ε₁ near −3.5 and a small ε₂.", "From 3.13 eV to 4.10 eV, ε₁ is negative for one polarisation and positive for another, and that is the widest of several such stretches. But to count as hyperbolic it has to be larger in size than ε₂ in both, and no such range is 0.05 eV wide. Within that stretch it comes nearest at 3.77 eV, where ε is 4.8 + 12i across c and −4.1 + 10i along c.", "The remaining notes are on the crystal's structure and ground state.", "The crystal lies 186 meV per atom above another structure of this formula, one from the Materials Project in space group F-43m."]}, "run_times": {"this_property": ["r²SCAN single point with independent-particle optics (6 atoms, 600 k-points, 100 bands, k·p interpolation between the k-points): 1.7 min on 4 vCPUs (Intel Xeon)."]}}